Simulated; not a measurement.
{"formula": "Sc2RuSnC", "space_group": "P4/mmm", "property": "Mössbauer parameters", "of": {"nucleus": "99Ru"}, "method": {"name": "r²SCAN", "program": "dft", "known_error": "In our tests its isomer shifts missed 11 measured ones by 0.06 mm/s on average, of a range of 1.9."}, "notes": ["The parameters are for atoms at rest. Velocities are for the γ ray of 89.4 keV. The coupling is eQVzz, for the excited level's tabulated quadrupole moment Q of +231 mb (Stone, IAEA, INDC(NDS)-0833, 2021).", "The isomer shift is against Ru metal, from the density at the nucleus by a straight line that is fitted to the measured shifts of 11 sites. Four of those are complex ions, which we calculated in salts of our own choice. We haven't compared this nucleus's calculated couplings with measured ones.", "Spin–orbit coupling is left out, which can move the gradients at and beside Sn. In our tests it moved some heavy elements' by next to nothing, and Bi's in Bi₂Se₃ by over half."], "structure": {"cell": {"a": 4.565, "c": 3.988}, "sites": [["Sc", "2e", 0, 0.5, 0.5], ["Ru", "1a", 0, 0, 0], ["Sn", "1c", 0.5, 0.5, 0], ["C", "1b", 0, 0, 0.5]], "relaxed_in": "r²SCAN", "starting_structure": "a calculated one from the Alexandria database"}, "values": {"sites": {"Ru": {"isomer_shift_mm_per_s": -0.29, "quadrupole_coupling_mm_per_s": -1.29, "Vzz_1e21_V_per_m2": -16.6, "asymmetry": 0, "Vzz_axis": "along c (towards a neighbouring C)"}}}, "ground_state": {"method": "r²SCAN", "program": "dft", "energy_above_hull_meV_per_atom": 99, "magnetic_order": "none"}, "notes_on_the_results": {"notes": ["By Löwdin's projections, Ru's d orbitals hold 7.23 electrons, and dxy + dx²−y² − (dxz + dyz)/2 − dz² is +0.57, with z along the axis of Vzz. These counts move charge from anions to cations, so they compare only between sites with like neighbours, and to about 0.03 electron. A positive imbalance makes Vzz more positive, but uneven p orbitals, which aren't counted, often outweigh it."]}, "run_times": {"this_property": ["r²SCAN single point with electric field gradients, 2 runs (5 atoms): 21 s (2,156 k-points) and 35 s (4,536 k-points) on 4 vCPUs (Intel Xeon).", "r²SCAN single point (5 atoms, 1,024 k-points): 19 s on 4 vCPUs (Intel Xeon).", "Together these used 5.0 vCPU-minutes."]}}